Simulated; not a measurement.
{"formula": "KCa2(HPO4)(H2PO4)3·2H2O", "space_group": "P1", "property": "elastic stiffness", "method": {"name": "r²SCAN, from the stresses under strains of about 1% with the atoms relaxed, at 0 K", "program": "dft", "known_error": "In our tests of r²SCAN on semiconductors and insulators without moments, the bulk modulus was typically 6% from the measured one (167 crystals), and the shear modulus 4%, mostly too high (57)."}, "notes": ["The constants are the independent ones, in Voigt's notation, with x along a and y in the plane of a and b.", "The first three moduli are a polycrystal's, as Hill's means of Reuss's and Voigt's bounds, and they give the sound speeds and the Debye temperature. The hydrostatic bulk modulus is a single crystal's, in the limit of zero pressure. The minimum conductivity is Cahill's estimate of what vibrations alone would carry in the same solid fully disordered, at high temperature, and isn't the crystal's.", "An elastically stable crystal can still have unstable vibrations.", "The remaining notes are on the crystal's structure and ground state.", "The gap in r²SCAN is typically 20 to 30% too narrow, by our tests."], "values": {"bulk_modulus_GPa": 45.0, "shear_modulus_GPa": 19.0, "young_modulus_GPa": 50.0, "poisson_ratio": 0.31, "elastically_stable": true, "elastic_constants_GPa": {"C11": 76.1, "C12": 28.7, "C13": 42.2, "C22": 69.7, "C23": 30.7, "C33": 65.9, "C44": 22.9, "C55": 26.1, "C66": 22.3, "C14": 2.2, "C15": 4.1, "C16": 0.0, "C24": -9.2, "C25": 5.6, "C26": -11.1, "C34": -3.2, "C35": 0.4, "C36": 7.5, "C45": 2.2, "C46": 3.0, "C56": 6.3}, "density_g_per_cm3": 2.37, "hydrostatic_bulk_modulus_GPa": 43.8, "bulk_modulus_bounds_GPa": [43.8, 46.1], "shear_modulus_bounds_GPa": [16.4, 21.6], "universal_anisotropy_index": 1.6, "bulk_over_shear_modulus": 2.36, "young_moduli_along_x_y_z_GPa": [45.2, 39.5, 31.6], "linear_compressibilities_along_x_y_z_per_TPa": [5.68, 10.9, 6.27], "longitudinal_sound_speed_km_per_s": 5.45, "transverse_sound_speed_km_per_s": 2.83, "mean_sound_speed_km_per_s": 3.17, "debye_temperature_K": 430, "minimum_lattice_thermal_conductivity_W_per_m_K": 1.3}, "structure": {"cell": {"a": 5.65, "b": 6.231, "c": 12.24, "alpha": 76.39, "beta": 84.56, "gamma": 65.21}, "sites": [["K", "1a", -0.0097, -0.0017, 0.0141], ["Ca", "1a", 0.5106, 0.6839, 0.5696], ["Ca", "1a", 0.513, 0.2771, 0.3705], ["H", "1a", 0.1303, 0.056, 0.2669], ["H", "1a", 0.1415, 0.3958, 0.6577], ["H", "1a", 0.2859, 0.3084, 0.1684], ["H", "1a", 0.4679, 0.0413, 0.1713], ["H", "1a", 0.4682, 0.0083, 0.9491], ["H", "1a", 0.486, 0.4714, 0.9648], ["H", "1a", 0.5412, 0.9192, 0.7639], ["H", "1a", 0.7862, 0.6779, 0.7738], ["H", "1a", 0.8747, 0.5687, 0.2787], ["H", "1a", 0.8881, 0.9171, 0.6717], ["H", "1a", 0.9564, 0.4946, 0.9875], ["P", "1a", 0.0083, 0.7701, 0.3708], ["P", "1a", 0.0139, 0.193, 0.5655], ["P", "1a", 0.3326, 0.3723, 0.8333], ["P", "1a", 0.6259, 0.6149, 0.1093], ["O", "1a", 0.0413, 0.5788, 0.2993], ["O", "1a", 0.048, 0.947, 0.6502], ["O", "1a", 0.0637, 0.5307, 0.8686], ["O", "1a", 0.2577, 0.6623, 0.4367], ["O", "1a", 0.2694, 0.1251, 0.5041], ["O", "1a", 0.3664, 0.1529, 0.2208], ["O", "1a", 0.3766, 0.4147, 0.7077], ["O", "1a", 0.3779, 0.0937, 0.8724], ["O", "1a", 0.4149, 0.5672, 0.0634], ["O", "1a", 0.5509, 0.3911, 0.8949], ["O", "1a", 0.5851, 0.8811, 0.0653], ["O", "1a", 0.6404, 0.5484, 0.237], ["O", "1a", 0.6618, 0.8097, 0.7185], ["O", "1a", 0.7534, 0.8393, 0.4327], ["O", "1a", 0.763, 0.3026, 0.5005], ["O", "1a", 0.9035, 0.4464, 0.0681], ["O", "1a", 0.9764, 0.0145, 0.2832], ["O", "1a", 0.9777, 0.3863, 0.6364]], "relaxed_in": "r²SCAN", "starting_structure": "a calculated one from the Materials Project"}, "ground_state": {"method": "r²SCAN", "program": "dft", "energy_above_hull_meV_per_atom": 1, "magnetic_order": "none"}, "run_times": {"this_property": ["r²SCAN relaxation in a fixed cell for the elastic constants, 13 runs (36 atoms, 60 k-points): from 49 s (5 steps) to 98 s (9 steps) on 16 vCPUs (AMD EPYC), summing to 18 min."]}}